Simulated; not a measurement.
{"formula": "Bi2CdO2Se2", "space_group": "P4_2/nmc", "property": "orbital make-up of the electronic states", "method": {"name": "r²SCAN, with Löwdin's projections of the states", "program": "our DFT code", "known_error": "In our tests on 61 crystals, our DFT code and VASP agreed within 0.05 eV on a centre and 1 point on a share nine times in ten, but another choice of orbitals often changes a share by 10 to 60% of itself, and typically moves a centre by 0.1 eV, or by 0.3 for an early metal's d and 0.7 for a metal's p."}, "notes": ["Our DFT code projects the states on free atoms' orbitals, made orthogonal by Löwdin's method, and our own script averages over energy, so counts and shares are approximate.", "A shell's centre is the mean energy of the middle 80% of its filled states, over all its element's atoms, and its marks are the means around their 10% and 90% points. Its count includes its share of the bonds, so a formally empty shell has one too.", "What a shell has below the lowest energy that is counted, as in the 2s bands of N, O and F, is left out, so its count can be short.", "In our tests against measurement (in arXiv:1505.05245 and arXiv:2007.11150), r²SCAN put the d states of Zn and Cd 1.6 to 3.2 eV too high.", "Energies are from the valence-band top, and states are counted down to −12 eV, or −17 for Bi 6s and Cd 4d. A shell may have gaps between its marks, so its centre is a mean and needn't be a level. Weight in a distant band can pull a mark far out, and the centre too.", "The shares of the highest filled and the lowest empty state are means over any states that are degenerate with them. Those within 0.3 eV can differ, since a flatter band nearby can outweigh that state.", "The rest of the states lies in shells that aren't named, such as most elements' outer s, or in no orbital, as between the atoms. Most metals' empty p shells aren't projected on, so their neighbours' counts and shares take in part of that weight.", "These states are calculated without spin–orbit coupling, which would split Bi 6p and Se 4p.", "The remaining notes are on the crystal's structure and ground state.", "Without spin–orbit coupling, the gap in r²SCAN of a compound of Pb, Bi or Po can be far wider than the real one, as it is in PbTe and Bi₂Te₃.", "With spin–orbit coupling a gap in r²SCAN is usually too narrow, so it needn't be nearer the real one than the gap without."], "structure": {"origin_choice": 2, "cell": {"a": 3.947, "c": 18.782}, "sites": [["Bi", "4d", 0.25, 0.25, 0.0662], ["Cd", "2a", 0.75, 0.25, 0.75], ["O", "4c", 0.75, 0.25, 0.5008], ["Se", "4d", 0.25, 0.25, 0.345]], "relaxed_in": "r²SCAN", "starting_structure": "a calculated one, made by putting other elements into a structure from the Materials Project or the Crystallography Open Database and relaxing it with the learned potential PET-OMat"}, "values": {"filled_shells": {"Bi 6s": {"electrons_per_atom": 1.8, "centre_eV": -9.51, "lower_mark_eV": -11.3, "upper_mark_eV": -2.1}, "Bi 6p": {"electrons_per_atom": 1.5, "centre_eV": -4.18, "lower_mark_eV": -5.8, "upper_mark_eV": -1.8}, "Cd 4d": {"electrons_per_atom": 10.0, "centre_eV": -8.02, "lower_mark_eV": -8.2, "upper_mark_eV": -7.9}, "O 2p": {"electrons_per_atom": 4.9, "centre_eV": -3.79, "lower_mark_eV": -6.9, "upper_mark_eV": -1.7}, "Se 4p": {"electrons_per_atom": 5.0, "centre_eV": -1.7, "lower_mark_eV": -4.5, "upper_mark_eV": -0.5}}, "shares_within_0.3_eV_of_the_valence_band_top_percent": {"Se 4p": 86, "O 2p": 5, "Bi 6s": 3, "Bi 6p": 3, "Cd 4d": 1, "the rest": 2}, "shares_within_0.3_eV_of_the_conduction_band_bottom_percent": {"Bi 6p": 68, "Se 4p": 5, "O 2p": 3, "Bi 6s": 1, "the rest": 23}, "shares_of_the_highest_filled_state_percent": {"Se 4p": 98, "Cd 4d": 1, "the rest": 1}, "shares_of_the_lowest_empty_state_percent": {"Bi 6p": 72, "Se 4p": 2, "Bi 6s": 1, "the rest": 24}}, "ground_state": {"method": "r²SCAN", "program": "our DFT code", "energy_above_hull_meV_per_atom": 20, "magnetic_order": "none"}, "run_times": {"this_property": ["Our DFT code, r²SCAN single point with density of states (14 atoms, 147 k-points, 588-point k-mesh for the density of states): 28 s on 16 vCPUs (Intel Xeon)."]}}